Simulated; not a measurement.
{"formula": "MgS", "space_group": "Fm-3m", "property": "the electronic and static permittivities, Born charges and optical vibrations at Γ", "method": {"name": "the dielectric response, starting from the crystal as relaxed in PBE+D3", "program": "our DFT code", "run_in": "PBE+D3", "as_run": ["Our DFT code calculated the response to a field and the vibrations at Γ by perturbation theory in PBE+D3, for the relaxed crystal."], "by_quantity": ["birefringence: PBE+D3, of the electrons alone, at long wavelengths; in size", "refractive index: PBE+D3, of the electrons alone, at long wavelengths"], "in_general": "Perturbation theory gives the electronic permittivity and, except in most magnets, the Born charges. Where it can't take the ground state's functional, another stands in. Harmonic vibrations give the ions' part. Against measurements, r²SCAN's electronic permittivity was typically 5% off (HSE06's 2%), at worst 31% high or 66% low, and the top frequency 3%. Across 120 crystals, r²SCAN's static permittivity was typically 4% off below 20, and 21% above. Our DFT code gives the electrons' response and force constants. A repeat uses VASP. Our own scripts take slopes where runs give only forces or Berry phases, impose symmetry and sum rules, find the modes, and apply Gonze and Lee's formulas."}, "notes": ["Our DFT code calculated the response to a field and the vibrations at Γ by perturbation theory in PBE+D3, for the relaxed crystal."], "values": {"electronic_permittivity": 5.42, "static_permittivity": 14.0, "refractive_index": 2.327, "birefringence": 0, "lowest_optical_vibration_at_Γ_in_cm⁻¹": 253, "highest_vibration_at_Γ_without_the_longitudinal_shift_in_cm⁻¹": 253, "highest_vibration_at_Γ_with_the_longitudinal_shift_in_cm⁻¹": 407}, "structure": {"cell": {"a": 5.155}, "sites": [["Mg", "4a", 0, 0, 0], ["S", "4b", 0.5, 0.5, 0.5]], "relaxed_in": "PBE+D3", "starting_structure": "a measured one from the Crystallography Open Database"}, "notes_on_the_results": {"notes": ["Electronic permittivity ε∞, with the ions held: 5.42. Well below the gap and above the vibrations, the mean gives a refractive index of 2.327.", "Born charges in e, as means over directions: Mg +2.30, S −2.30.", "Static permittivity, with the ions free and the cell held: 14.0. The ions' part comes from the vibration at 253 cm⁻¹, whose kinetic energy is 57% Mg and 43% S.", "Optical vibrations at Γ, without the longitudinal shift, in cm⁻¹: 253* (×3). Those marked * are infrared-active. With the field that a long polar wave brings, the highest frequency in any direction is 407 cm⁻¹."]}, "run_times": {"this_calculation": ["Our DFT code, PBE+D3 DFPT Γ-point phonons, permittivity and Born charges with their ground state (2 atoms, 7×7×7 k-mesh, 8×8×8 k-mesh for the field's response in a reduced basis): 7 s on 4 vCPUs (Intel Xeon)."]}}